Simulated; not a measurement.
{"formula": "CaCo4B4", "space_group": "P4_2/n", "property": "Bader charges", "method": {"name": "r²SCAN, with Bader's analysis of the density", "program": "our DFT code", "known_error": "In our tests on over 100 crystals, our DFT code's and VASP's mean charges of an element differed by 0.01 e in the median, and by about 0.3 e at most, in perchlorates, where our DFT code's match a calculation with all the electrons."}, "notes": ["A Bader charge is not an oxidation state: in a salt it's usually smaller, and in an alloy it also counts how the atoms share the space.", "Our own script averages the atoms' charges, and gives any maximum of the density on a bond between two like atoms of a non-metal or metalloid to those atoms.", "Electrons between the atoms, as in an electride, count as an atom's unless the density has a maximum there."], "caution": "The crystal's structure or ground state is in some doubt; see the notes after the results.", "values": {"mean_charges_e": {"Ca": 1.39, "Co": 0.02, "B": -0.37}, "mean_basin_volumes_Å3": {"Ca": 11.7, "Co": 10.7, "B": 8.9}}, "structure": {"origin_choice": 2, "cell": {"a": 6.902, "c": 3.782}, "sites": [["Ca", "2a", 0.25, 0.25, 0.25], ["Co", "8g", 0.115, 0.6305, 0.1403], ["B", "8g", 0.0537, 0.9149, 0.1441]], "relaxed_in": "r²SCAN", "starting_structure": "a calculated one from the Open Quantum Materials Database"}, "ground_state": {"method": "r²SCAN", "program": "our DFT code", "energy_above_hull_meV_per_atom": 0, "magnetic_order": "ferromagnetic"}, "notes_on_the_results": {"notes": ["The remaining notes are on the crystal's structure and ground state.", "DFT often gives a metal weak moments that the real one lacks, so this one's may not be real.", "In its magnetic order, a distortion shifts atoms by up to 0.02 Å, which is averaged out in the structure that is given."]}, "run_times": {"this_property": ["Our DFT code, r²SCAN single point with Bader charges (18 atoms, 450 k-points, spin-polarised): 1.7 min on 16 vCPUs (AMD EPYC)."]}}